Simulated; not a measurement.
{"formula": "Ga2GeO4F2", "space_group": "Pnma", "property": "electric field gradients and quadrupole couplings", "method": {"name": "r²SCAN", "program": "dft", "known_error": "In our tests on 74 crystals, 83 quadrupole couplings of various elements lay typically 10% from the measured ones, and within 25% four times in five, though small ones can be far off."}, "notes": ["The gradients are for atoms at rest. Vzz is the tensor's principal value of largest size. A coupling is the size of eQVzz/h, for the isotope's tabulated quadrupole moment Q (Stone, IAEA, INDC(NDS)-0833, 2021). A site's number counts its element's sites in the structure's order.", "The remaining notes are on the crystal's structure and ground state.", "The gap in r²SCAN is typically 20 to 30% too narrow, by our tests."], "caution": "Some of these results are doubtful; see the notes after them.", "values": {"sites": {"Ga": {"Vzz_1e21_V_per_m2": -2.23, "asymmetry": 0.24, "Vzz_axis": "at 75° to its shortest bond (to F)", "isotope": "69Ga", "quadrupole_coupling_size_MHz": 9.2, "highest_NQR_line_MHz": 4.65}, "Ge": {"Vzz_1e21_V_per_m2": -1.2, "asymmetry": 0.85, "isotope": "73Ge", "quadrupole_coupling_size_MHz": 5.69, "highest_NQR_line_MHz": 0.891}, "O1": {"Vzz_1e21_V_per_m2": -10.8, "asymmetry": 0.88, "isotope": "17O", "quadrupole_coupling_size_MHz": 6.7, "highest_NQR_line_MHz": 1.81}, "O2": {"Vzz_1e21_V_per_m2": 10.5, "asymmetry": 0.97, "isotope": "17O", "quadrupole_coupling_size_MHz": 6.52, "highest_NQR_line_MHz": 1.73}, "O3": {"Vzz_1e21_V_per_m2": -10.3, "asymmetry": 0.97, "isotope": "17O", "quadrupole_coupling_size_MHz": 6.35, "highest_NQR_line_MHz": 1.69}, "F": {"Vzz_1e21_V_per_m2": 12.4, "asymmetry": 0.23}}}, "structure": {"cell": {"a": 9.227, "b": 8.778, "c": 4.855}, "sites": [["Ga", "8d", 0.1292, 0.0833, 0.0976], ["Ge", "4c", 0.4383, 0.25, 0.898], ["O", "4c", 0.0289, 0.25, 0.2835], ["O", "4c", 0.2493, 0.25, 0.9553], ["O", "8d", 0.0084, 0.5866, 0.2131], ["F", "8d", 0.25, 0.5611, 0.9136]], "relaxed_in": "r²SCAN", "starting_structure": "a guess, made by putting other elements into another crystal's structure, and relaxing or resizing it with learned potentials"}, "ground_state": {"method": "r²SCAN", "program": "dft", "energy_above_hull_meV_per_atom": 0, "magnetic_order": "none"}, "notes_on_the_results": {"notes": ["By Löwdin's projections, Ga's p orbital along the axis of Vzz holds 0.41 electrons, and the two across it 0.39 each on average. These counts move charge from anions to cations, so they compare only between sites with like neighbours, and to about 0.03 electron. In our tests an imbalance of under 0.2 electron followed the gradient poorly.", "Where the asymmetry is near 1, Vzz's sign and axis say little."]}, "run_times": {"this_property": ["r²SCAN single point with electric field gradients (36 atoms, 108 k-points): 15 s on 16 vCPUs (AMD EPYC).", "r²SCAN single point (36 atoms, 108 k-points): 24 s on 16 vCPUs (AMD EPYC).", "Together these used 10 vCPU-minutes."]}}